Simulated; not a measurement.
{"material": "amorphous Nb₀.₉Si₀.₁O₂.₄₅ on GaN", "family": "amorphous insulators on GaN and silicon carbide", "design": {"channel": "GaN", "host": "Nb", "guest": "Si", "share": 0.1, "nitrogen": 0}, "what": "one periodic stack of amorphous Nb₀.₉Si₀.₁O₂.₄₅ and GaN(0001), with two interfaces", "formula": "Ga120Nb28H18N120O85Si3", "method": "Quenched from the melt with the learned potential PET-MAD, and partly relaxed in r²SCAN with the channel's inner planes held. The barriers use this stack's line-up, HSE06 edges for the channel, and dielectric-dependent PBE0 edges for the vibrating glass. The channel is two mirrored halves, whose backs are capped with hydrogen and face each other across a gap.", "check_against_measurements": {"summary": "Barriers for holes were compared with 18 photoemission values from three groups, mostly of simple oxides on GaN. A change of insulator within one group's values was 0.63 eV off, against 1.03 eV for predicting no change, but among the metal oxides alone it was hardly better than predicting no change. Barriers for electrons failed the same check (1.6 eV off, no better than no change), and oxynitrides, the interface's own dipole and the other properties are unchecked.", "properties": {"barrier for holes": {"bar": "missed, with an error in a change of 0.63 eV, where 0.5 was allowed and predicting no change gives 1.03", "least_change_taken_as_resolved": "0.65 eV"}}, "failed": {"barrier for electrons": "an error in a change of 1.63 eV, against a bar of 0.50 and 1.60 for predicting no change"}}, "known_limit": "Against 12 measured cases on GaN and SiC, ten of this method's conduction edges were within about 0.8 eV, as often high as low. MgO's was about 3 eV too low, and that of an oxide of Al and Ti 1.5 eV too high. So a change in the barrier for electrons between insulators was no better than predicting none.", "caveats": ["By our own rule, a cell is partly crystallised if its cations' strongest Bragg peak is over half a perfect crystal's. Glassy ones have 0.15 to 0.4 of it, and some lie between.", "The hybrid's gaps of these glasses can miss those of real films by about 2 eV either way. Silica's is 9.9 eV against a measured 8.9 (Afanas'ev and Stesmans, 2000), and MgO's barriers on GaN are 2.3 eV for holes and 0.1 for electrons, against a measured 1.2 and 2.8 (Supardan and colleagues, 2019)."], "quench_ps": 13.8, "partly_crystallised": false, "strongest_bragg_peak_of_the_cations": 0.31, "barriers_ev": {"electrons": 1.138, "holes": 0.927}, "r2scan_gap_at_one_k_point_ev": 2.345, "largest_force_left_ev_angstrom": 0.203, "structure_from_learned_potential": {"lattice_angstrom": [[9.567, 5.524, 0.0], [-9.567, 5.524, 0.0], [0.0, 0.0, 53.51]], "sites_fractional": [["Ga", 0.9989, 0.4992, 0.5256], ["Ga", 0.1614, 0.8293, 0.5232], ["Ga", 0.9981, 0.0008, 0.5237], ["Ga", 0.1696, 0.3363, 0.5243], ["Ga", 0.3322, 0.6703, 0.5248], ["Ga", 0.3309, 0.1644, 0.5228], ["Ga", 0.5012, 0.5037, 0.5239], ["Ga", 0.662, 0.8347, 0.5254], ["Ga", 0.4984, 0.9987, 0.5244], ["Ga", 0.663, 0.3338, 0.5233], ["Ga", 0.8301, 0.6681, 0.5223], ["Ga", 0.8311, 0.1676, 0.5241], ["N", 0.1628, 0.6634, 0.5125], ["N", 0.3292, 0.9968, 0.5126], ["N", 0.1644, 0.1671, 0.5122], ["N", 0.3348, 0.5044, 0.5127], ["N", 0.4979, 0.833, 0.5116], ["N", 0.4975, 0.3343, 0.5119], ["N", 0.6646, 0.6697, 0.5122], ["N", 0.8305, 0.0004, 0.5131], ["N", 0.6639, 0.1676, 0.5122], ["N", 0.8332, 0.501, 0.5127], ["N", 0.9974, 0.834, 0.5112], ["N", 0.0016, 0.3347, 0.5131], ["Ga", 0.1663, 0.6658, 0.476], ["Ga", 0.3332, 0.9993, 0.4758], ["Ga", 0.1661, 0.1667, 0.4757], ["Ga", 0.3338, 0.5012, 0.476], ["Ga", 0.4998, 0.833, 0.4758], ["Ga", 0.5, 0.3338, 0.4755], ["Ga", 0.666, 0.6675, 0.4757], ["Ga", 0.8324, 0.9996, 0.4762], ["Ga", 0.666, 0.1663, 0.4758], ["Ga", 0.834, 0.5001, 0.4758], ["Ga", 0.9999, 0.8337, 0.4752], ["Ga", 0.0005, 0.3338, 0.4762], ["N", 0.0, 0.5, 0.4638], ["N", 0.1667, 0.8333, 0.4638], ["N", 0.0, 0.0, 0.4638], ["N", 0.1667, 0.3333, 0.4638], ["N", 0.3333, 0.6667, 0.4638], ["N", 0.3333, 0.1667, 0.4638], ["N", 0.5, 0.5, 0.4638], ["N", 0.6667, 0.8333, 0.4638], ["N", 0.5, 0.0, 0.4638], ["N", 0.6667, 0.3333, 0.4638], ["N", 0.8333, 0.6667, 0.4638], ["N", 0.8333, 0.1667, 0.4638], ["Ga", 0.0, 0.5, 0.4273], ["Ga", 0.1667, 0.8333, 0.4273], ["Ga", 0.0, 0.0, 0.4273], ["Ga", 0.1667, 0.3333, 0.4273], ["Ga", 0.3333, 0.6667, 0.4273], ["Ga", 0.3333, 0.1667, 0.4273], ["Ga", 0.5, 0.5, 0.4273], ["Ga", 0.6667, 0.8333, 0.4273], ["Ga", 0.5, 0.0, 0.4273], ["Ga", 0.6667, 0.3333, 0.4273], ["Ga", 0.8333, 0.6667, 0.4273], ["Ga", 0.8333, 0.1667, 0.4273], ["N", 0.1667, 0.6667, 0.4153], ["N", 0.3333, 1.0, 0.4153], ["N", 0.1667, 0.1667, 0.4153], ["N", 0.3333, 0.5, 0.4153], ["N", 0.5, 0.8333, 0.4153], ["N", 0.5, 0.3333, 0.4153], ["N", 0.6667, 0.6667, 0.4153], ["N", 0.8333, 1.0, 0.4153], ["N", 0.6667, 0.1667, 0.4153], ["N", 0.8333, 0.5, 0.4153], ["N", 0.0, 0.8333, 0.4153], ["N", 1.0, 0.3333, 0.4153], ["Ga", 0.1667, 0.6667, 0.3787], ["Ga", 0.3333, 1.0, 0.3787], ["Ga", 0.1667, 0.1667, 0.3787], ["Ga", 0.3333, 0.5, 0.3787], ["Ga", 0.5, 0.8333, 0.3787], ["Ga", 0.5, 0.3333, 0.3787], ["Ga", 0.6667, 0.6667, 0.3787], ["Ga", 0.8333, 1.0, 0.3787], ["Ga", 0.6667, 0.1667, 0.3787], ["Ga", 0.8333, 0.5, 0.3787], ["Ga", 0.0, 0.8333, 0.3787], ["Ga", 1.0, 0.3333, 0.3787], ["N", 0.0, 0.5, 0.3668], ["N", 0.1667, 0.8333, 0.3668], ["N", 0.0, 0.0, 0.3668], ["N", 0.1667, 0.3333, 0.3668], ["N", 0.3333, 0.6667, 0.3668], ["N", 0.3333, 0.1667, 0.3668], ["N", 0.5, 0.5, 0.3668], ["N", 0.6667, 0.8333, 0.3668], ["N", 0.5, 0.0, 0.3668], ["N", 0.6667, 0.3333, 0.3668], ["N", 0.8333, 0.6667, 0.3668], ["N", 0.8333, 0.1667, 0.3668], ["Ga", 0.0, 0.5, 0.3302], ["Ga", 0.1667, 0.8333, 0.3302], ["Ga", 0.0, 0.0, 0.3302], ["Ga", 0.1667, 0.3333, 0.3302], ["Ga", 0.3333, 0.6667, 0.3302], ["Ga", 0.3333, 0.1667, 0.3302], ["Ga", 0.5, 0.5, 0.3302], ["Ga", 0.6667, 0.8333, 0.3302], ["Ga", 0.5, 0.0, 0.3302], ["Ga", 0.6667, 0.3333, 0.3302], ["Ga", 0.8333, 0.6667, 0.3302], ["Ga", 0.8333, 0.1667, 0.3302], ["N", 0.1667, 0.6667, 0.3182], ["N", 0.3333, 1.0, 0.3182], ["N", 0.1667, 0.1667, 0.3182], ["N", 0.3333, 0.5, 0.3182], ["N", 0.5, 0.8333, 0.3182], ["N", 0.5, 0.3333, 0.3182], ["N", 0.6667, 0.6667, 0.3182], ["N", 0.8333, 1.0, 0.3182], ["N", 0.6667, 0.1667, 0.3182], ["N", 0.8333, 0.5, 0.3182], ["N", 0.0, 0.8333, 0.3182], ["N", 1.0, 0.3333, 0.3182], ["H", 0.3333, 1.0, 0.2992], ["H", 0.1667, 0.1667, 0.2992], ["H", 0.3333, 0.5, 0.2992], ["H", 0.5, 0.8333, 0.2992], ["H", 0.6667, 0.6667, 0.2992], ["H", 0.6667, 0.1667, 0.2992], ["H", 0.8333, 0.5, 0.2992], ["H", 0.0, 0.8333, 0.2992], ["H", 1.0, 0.3333, 0.2992], ["Ga", 0.0055, 0.5127, 0.9973], ["Ga", 0.1671, 0.8402, 0.0032], ["Ga", 0.0039, 0.004, 0.001], ["Ga", 0.1733, 0.3375, 0.9996], ["Ga", 0.3341, 0.6678, 0.9991], ["Ga", 0.34, 0.1728, 0.0002], ["Ga", 0.5042, 0.5027, 0.001], ["Ga", 0.6685, 0.8368, 0.9991], ["Ga", 0.5033, 0.0061, 0.0003], ["Ga", 0.6693, 0.3337, 0.9989], ["Ga", 0.8345, 0.6724, 0.0009], ["Ga", 0.835, 0.1694, 0.9995], ["N", 0.1701, 0.6719, 0.0119], ["N", 0.3385, 0.0056, 0.0132], ["N", 0.1711, 0.1707, 0.0118], ["N", 0.3375, 0.5041, 0.0119], ["N", 0.5009, 0.8358, 0.0106], ["N", 0.5065, 0.3372, 0.0125], ["N", 0.6668, 0.671, 0.0124], ["N", 0.8348, 0.0044, 0.012], ["N", 0.6707, 0.1708, 0.0122], ["N", 0.8356, 0.503, 0.0104], ["N", 0.9991, 0.8367, 0.0137], ["N", 0.0043, 0.3412, 0.0094], ["Ga", 0.167, 0.6666, 0.0484], ["Ga", 0.3348, 0.0014, 0.049], ["Ga", 0.1676, 0.1671, 0.0484], ["Ga", 0.3341, 0.5007, 0.0484], ["Ga", 0.5002, 0.8335, 0.0479], ["Ga", 0.5012, 0.3336, 0.0486], ["Ga", 0.6666, 0.6675, 0.0486], ["Ga", 0.8331, 0.0004, 0.0483], ["Ga", 0.6671, 0.1674, 0.0485], ["Ga", 0.8337, 0.5, 0.0478], ["Ga", 0.9995, 0.8338, 0.0494], ["Ga", 0.0006, 0.3347, 0.0475], ["N", 0.0, 0.5, 0.0605], ["N", 0.1667, 0.8333, 0.0605], ["N", 0.0, 0.0, 0.0605], ["N", 0.1667, 0.3333, 0.0605], ["N", 0.3333, 0.6667, 0.0605], ["N", 0.3333, 0.1667, 0.0605], ["N", 0.5, 0.5, 0.0605], ["N", 0.6667, 0.8333, 0.0605], ["N", 0.5, 0.0, 0.0605], ["N", 0.6667, 0.3333, 0.0605], ["N", 0.8333, 0.6667, 0.0605], ["N", 0.8333, 0.1667, 0.0605], ["Ga", 0.0, 0.5, 0.0971], ["Ga", 0.1667, 0.8333, 0.0971], ["Ga", 0.0, 0.0, 0.0971], ["Ga", 0.1667, 0.3333, 0.0971], ["Ga", 0.3333, 0.6667, 0.0971], ["Ga", 0.3333, 0.1667, 0.0971], ["Ga", 0.5, 0.5, 0.0971], ["Ga", 0.6667, 0.8333, 0.0971], ["Ga", 0.5, 0.0, 0.0971], ["Ga", 0.6667, 0.3333, 0.0971], ["Ga", 0.8333, 0.6667, 0.0971], ["Ga", 0.8333, 0.1667, 0.0971], ["N", 0.1667, 0.6667, 0.109], ["N", 0.3333, 1.0, 0.109], ["N", 0.1667, 0.1667, 0.109], ["N", 0.3333, 0.5, 0.109], ["N", 0.5, 0.8333, 0.109], ["N", 0.5, 0.3333, 0.109], ["N", 0.6667, 0.6667, 0.109], ["N", 0.8333, 1.0, 0.109], ["N", 0.6667, 0.1667, 0.109], ["N", 0.8333, 0.5, 0.109], ["N", 0.0, 0.8333, 0.109], ["N", 1.0, 0.3333, 0.109], ["Ga", 0.1667, 0.6667, 0.1456], ["Ga", 0.3333, 1.0, 0.1456], ["Ga", 0.1667, 0.1667, 0.1456], ["Ga", 0.3333, 0.5, 0.1456], ["Ga", 0.5, 0.8333, 0.1456], ["Ga", 0.5, 0.3333, 0.1456], ["Ga", 0.6667, 0.6667, 0.1456], ["Ga", 0.8333, 1.0, 0.1456], ["Ga", 0.6667, 0.1667, 0.1456], ["Ga", 0.8333, 0.5, 0.1456], ["Ga", 0.0, 0.8333, 0.1456], ["Ga", 1.0, 0.3333, 0.1456], ["N", 0.0, 0.5, 0.1576], ["N", 0.1667, 0.8333, 0.1576], ["N", 0.0, 0.0, 0.1576], ["N", 0.1667, 0.3333, 0.1576], ["N", 0.3333, 0.6667, 0.1576], ["N", 0.3333, 0.1667, 0.1576], ["N", 0.5, 0.5, 0.1576], ["N", 0.6667, 0.8333, 0.1576], ["N", 0.5, 0.0, 0.1576], ["N", 0.6667, 0.3333, 0.1576], ["N", 0.8333, 0.6667, 0.1576], ["N", 0.8333, 0.1667, 0.1576], ["Ga", 0.0, 0.5, 0.1941], ["Ga", 0.1667, 0.8333, 0.1941], ["Ga", 0.0, 0.0, 0.1941], ["Ga", 0.1667, 0.3333, 0.1941], ["Ga", 0.3333, 0.6667, 0.1941], ["Ga", 0.3333, 0.1667, 0.1941], ["Ga", 0.5, 0.5, 0.1941], ["Ga", 0.6667, 0.8333, 0.1941], ["Ga", 0.5, 0.0, 0.1941], ["Ga", 0.6667, 0.3333, 0.1941], ["Ga", 0.8333, 0.6667, 0.1941], ["Ga", 0.8333, 0.1667, 0.1941], ["N", 0.1667, 0.6667, 0.2061], ["N", 0.3333, 1.0, 0.2061], ["N", 0.1667, 0.1667, 0.2061], ["N", 0.3333, 0.5, 0.2061], ["N", 0.5, 0.8333, 0.2061], ["N", 0.5, 0.3333, 0.2061], ["N", 0.6667, 0.6667, 0.2061], ["N", 0.8333, 1.0, 0.2061], ["N", 0.6667, 0.1667, 0.2061], ["N", 0.8333, 0.5, 0.2061], ["N", 0.0, 0.8333, 0.2061], ["N", 1.0, 0.3333, 0.2061], ["H", 0.3333, 1.0, 0.2252], ["H", 0.1667, 0.1667, 0.2252], ["H", 0.3333, 0.5, 0.2252], ["H", 0.5, 0.8333, 0.2252], ["H", 0.6667, 0.6667, 0.2252], ["H", 0.6667, 0.1667, 0.2252], ["H", 0.8333, 0.5, 0.2252], ["H", 0.0, 0.8333, 0.2252], ["H", 1.0, 0.3333, 0.2252], ["O", 0.8105, 0.9486, 0.6838], ["O", 0.673, 0.3516, 0.5584], ["O", 0.6547, 0.0527, 0.6571], ["Nb", 0.999, 0.0848, 0.8916], ["O", 0.5194, 0.1839, 0.9243], ["O", 0.4675, 0.6701, 0.8107], ["O", 0.6475, 0.9372, 0.7688], ["O", 0.8412, 0.9802, 0.9156], ["Nb", 0.6737, 0.1533, 0.9419], ["O", 0.4009, 0.7467, 0.7645], ["Nb", 0.3506, 0.2553, 0.8475], ["O", 0.0347, 0.5772, 0.9636], ["Nb", 0.8662, 0.6197, 0.9062], ["O", 0.1674, 0.8976, 0.9708], ["Nb", 0.3438, 0.3181, 0.5754], ["O", 0.5009, 0.0329, 0.9659], ["Nb", 0.2306, 0.3611, 0.9321], ["O", 0.0437, 0.2727, 0.8813], ["O", 0.5864, 0.7697, 0.8964], ["Nb", 0.6449, 0.8986, 0.675], ["O", 0.4999, 0.9439, 0.6054], ["O", 0.479, 0.2, 0.6364], ["O", 0.6792, 0.5051, 0.9225], ["O", 0.9874, 0.489, 0.5613], ["O", 0.9982, 0.9745, 0.5578], ["O", 0.669, 0.3189, 0.9629], ["Nb", 0.0366, 0.6422, 0.5868], ["O", 0.724, 0.2237, 0.6054], ["O", 0.544, 0.8652, 0.7062], ["O", 0.0747, 0.1474, 0.7815], ["O", 0.8951, 0.7846, 0.9211], ["O", 0.5254, 0.3771, 0.5977], ["Si", 0.5443, 0.6536, 0.6254], ["Nb", 0.1786, 0.7183, 0.8756], ["Nb", 0.5101, 0.0412, 0.6353], ["O", 0.9934, 0.7907, 0.5961], ["O", 0.2383, 0.1857, 0.8783], ["O", 0.2984, 0.8298, 0.9372], ["Nb", 0.9327, 0.3575, 0.8865], ["O", 0.3248, 0.6944, 0.559], ["O", 0.0659, 0.5305, 0.869], ["O", 0.3502, 0.9977, 0.8788], ["O", 0.8233, 0.0432, 0.8702], ["O", 0.3011, 0.6348, 0.9649], ["Nb", 0.7953, 0.3105, 0.5775], ["Nb", 0.4268, 0.9873, 0.8453], ["O", 0.2045, 0.2646, 0.8307], ["Nb", 0.6742, 0.966, 0.898], ["O", 0.2582, 0.2494, 0.6064], ["Nb", 0.529, 0.6108, 0.838], ["O", 0.8264, 0.1905, 0.558], ["O", 0.2177, 0.3485, 0.5579], ["Nb", 0.6745, 0.5305, 0.5847], ["Nb", 0.0394, 0.1317, 0.8127], ["O", 0.5815, 0.9697, 0.9269], ["O", 0.8763, 0.4506, 0.9098], ["Nb", 0.3787, 0.1563, 0.8977], ["O", 0.1007, 0.7934, 0.5568], ["Nb", 0.5458, 0.3744, 0.9439], ["O", 0.2636, 0.2322, 0.6608], ["O", 0.5261, 0.4849, 0.967], ["O", 0.8335, 0.5083, 0.5954], ["O", 0.098, 0.7964, 0.8558], ["Nb", 0.744, 0.1, 0.8412], ["Nb", 0.5079, 0.8453, 0.7947], ["O", 0.8281, 0.69, 0.5578], ["O", 0.4921, 0.4307, 0.8316], ["O", 0.4669, 0.6873, 0.6034], ["O", 0.6567, 0.9375, 0.8212], ["O", 0.6831, 0.8385, 0.9645], ["O", 0.3896, 0.5319, 0.9172], ["O", 0.8418, 0.7131, 0.9678], ["O", 0.7999, 0.1621, 0.9651], ["O", 0.383, 0.3095, 0.9227], ["Nb", 0.8463, 0.8587, 0.9499], ["O", 0.5982, 0.6891, 0.7387], ["O", 0.4189, 0.5768, 0.867], ["O", 0.3375, 0.1758, 0.5576], ["O", 0.9999, 0.9485, 0.8747], ["O", 0.9864, 0.0075, 0.9666], ["O", 0.235, 0.027, 0.9214], ["O", 0.7818, 0.1881, 0.9112], ["O", 0.3728, 0.1851, 0.9661], ["O", 0.2091, 0.3446, 0.9657], ["O", 0.6003, 0.1368, 0.8323], ["O", 0.4945, 0.2849, 0.8728], ["O", 0.4107, 0.9228, 0.808], ["O", 0.9025, 0.6639, 0.8196], ["Nb", 0.5508, 0.8136, 0.7408], ["Nb", 0.3138, 0.9981, 0.9499], ["O", 0.4981, 0.98, 0.5578], ["O", 0.8112, 0.284, 0.8614], ["O", 0.3153, 0.6975, 0.8979], ["O", 0.1056, 0.1825, 0.922], ["O", 0.6308, 0.8247, 0.5595], ["Nb", 0.3766, 0.2965, 0.6364], ["Nb", 0.1807, 0.6348, 0.9408], ["Nb", 0.4841, 0.8263, 0.5771], ["O", 0.5807, 0.9952, 0.8696], ["O", 0.3363, 0.7936, 0.8509], ["O", 0.0797, 0.699, 0.9074], ["O", 0.3372, 0.0972, 0.8339], ["O", 0.9778, 0.9469, 0.8231], ["O", 0.4609, 0.4977, 0.6372], ["Nb", 0.9209, 0.7771, 0.8428], ["O", 0.5975, 0.7624, 0.6483], ["O", 0.7122, 0.7282, 0.8432], ["O", 0.3662, 0.9166, 0.6506], ["O", 0.8383, 0.6384, 0.8739], ["Si", 0.9786, 0.8313, 0.5678], ["O", 0.1244, 0.4543, 0.9244], ["Si", 0.4245, 0.6415, 0.8952], ["O", 0.5172, 0.4942, 0.559], ["O", 0.6744, 0.6517, 0.6082], ["O", 0.1455, 0.6369, 0.6084], ["O", 0.9029, 0.1867, 0.8205]]}, "structure_after_r2scan": {"lattice_angstrom": [[9.567, 5.524, 0.0], [-9.567, 5.524, 0.0], [0.0, 0.0, 53.51]], "sites_fractional": [["Ga", 0.0008, 0.4992, 0.5256], ["Ga", 0.1628, 0.829, 0.5232], ["Ga", 0.9992, 0.0001, 0.524], ["Ga", 0.1712, 0.3359, 0.5247], ["Ga", 0.3342, 0.6705, 0.5254], ["Ga", 0.332, 0.1641, 0.5232], ["Ga", 0.5023, 0.5028, 0.5243], ["Ga", 0.6634, 0.8345, 0.5257], ["Ga", 0.5, 0.9982, 0.5249], ["Ga", 0.6647, 0.333, 0.5238], ["Ga", 0.8317, 0.6677, 0.5226], ["Ga", 0.8328, 0.1675, 0.5241], ["N", 0.165, 0.6636, 0.5126], ["N", 0.3309, 0.9968, 0.5128], ["N", 0.1656, 0.1666, 0.5124], ["N", 0.3364, 0.5043, 0.5129], ["N", 0.4995, 0.8328, 0.5117], ["N", 0.4991, 0.3338, 0.5121], ["N", 0.666, 0.6692, 0.5125], ["N", 0.8319, 0.9999, 0.5131], ["N", 0.6653, 0.1674, 0.5123], ["N", 0.8346, 0.5007, 0.5128], ["N", 0.9985, 0.8335, 0.5112], ["N", 0.0035, 0.3349, 0.5131], ["Ga", 0.1667, 0.6658, 0.4761], ["Ga", 0.3335, 0.9993, 0.476], ["Ga", 0.1663, 0.1668, 0.4759], ["Ga", 0.334, 0.5013, 0.4763], ["Ga", 0.4999, 0.833, 0.476], ["Ga", 0.5002, 0.3338, 0.4757], ["Ga", 0.6662, 0.6675, 0.4759], ["Ga", 0.8325, 0.9995, 0.4763], ["Ga", 0.6661, 0.1663, 0.4759], ["Ga", 0.8341, 0.5001, 0.476], ["Ga", 1.0, 0.8336, 0.4753], ["Ga", 0.0009, 0.3339, 0.4763], ["N", 0.0, 0.5, 0.4638], ["N", 0.1667, 0.8333, 0.4638], ["N", 0.0, 0.0, 0.4638], ["N", 0.1667, 0.3333, 0.4638], ["N", 0.3333, 0.6667, 0.4638], ["N", 0.3333, 0.1667, 0.4638], ["N", 0.5, 0.5, 0.4638], ["N", 0.6667, 0.8333, 0.4638], ["N", 0.5, 0.0, 0.4638], ["N", 0.6667, 0.3333, 0.4638], ["N", 0.8333, 0.6667, 0.4638], ["N", 0.8333, 0.1667, 0.4638], ["Ga", 0.0, 0.5, 0.4273], ["Ga", 0.1667, 0.8333, 0.4273], ["Ga", 0.0, 0.0, 0.4273], ["Ga", 0.1667, 0.3333, 0.4273], ["Ga", 0.3333, 0.6667, 0.4273], ["Ga", 0.3333, 0.1667, 0.4273], ["Ga", 0.5, 0.5, 0.4273], ["Ga", 0.6667, 0.8333, 0.4273], ["Ga", 0.5, 0.0, 0.4273], ["Ga", 0.6667, 0.3333, 0.4273], ["Ga", 0.8333, 0.6667, 0.4273], ["Ga", 0.8333, 0.1667, 0.4273], ["N", 0.1667, 0.6667, 0.4153], ["N", 0.3333, 1.0, 0.4153], ["N", 0.1667, 0.1667, 0.4153], ["N", 0.3333, 0.5, 0.4153], ["N", 0.5, 0.8333, 0.4153], ["N", 0.5, 0.3333, 0.4153], ["N", 0.6667, 0.6667, 0.4153], ["N", 0.8333, 1.0, 0.4153], ["N", 0.6667, 0.1667, 0.4153], ["N", 0.8333, 0.5, 0.4153], ["N", 0.0, 0.8333, 0.4153], ["N", 1.0, 0.3333, 0.4153], ["Ga", 0.1667, 0.6667, 0.3787], ["Ga", 0.3333, 1.0, 0.3787], ["Ga", 0.1667, 0.1667, 0.3787], ["Ga", 0.3333, 0.5, 0.3787], ["Ga", 0.5, 0.8333, 0.3787], ["Ga", 0.5, 0.3333, 0.3787], ["Ga", 0.6667, 0.6667, 0.3787], ["Ga", 0.8333, 1.0, 0.3787], ["Ga", 0.6667, 0.1667, 0.3787], ["Ga", 0.8333, 0.5, 0.3787], ["Ga", 0.0, 0.8333, 0.3787], ["Ga", 1.0, 0.3333, 0.3787], ["N", 0.0, 0.5, 0.3668], ["N", 0.1667, 0.8333, 0.3668], ["N", 0.0, 0.0, 0.3668], ["N", 0.1667, 0.3333, 0.3668], ["N", 0.3333, 0.6667, 0.3668], ["N", 0.3333, 0.1667, 0.3668], ["N", 0.5, 0.5, 0.3668], ["N", 0.6667, 0.8333, 0.3668], ["N", 0.5, 0.0, 0.3668], ["N", 0.6667, 0.3333, 0.3668], ["N", 0.8333, 0.6667, 0.3668], ["N", 0.8333, 0.1667, 0.3668], ["Ga", 0.0, 0.5, 0.3302], ["Ga", 0.1667, 0.8333, 0.3302], ["Ga", 0.0, 0.0, 0.3302], ["Ga", 0.1667, 0.3333, 0.3302], ["Ga", 0.3333, 0.6667, 0.3302], ["Ga", 0.3333, 0.1667, 0.3302], ["Ga", 0.5, 0.5, 0.3302], ["Ga", 0.6667, 0.8333, 0.3302], ["Ga", 0.5, 0.0, 0.3302], ["Ga", 0.6667, 0.3333, 0.3302], ["Ga", 0.8333, 0.6667, 0.3302], ["Ga", 0.8333, 0.1667, 0.3302], ["N", 0.1667, 0.6667, 0.3182], ["N", 0.3333, 1.0, 0.3182], ["N", 0.1667, 0.1667, 0.3182], ["N", 0.3333, 0.5, 0.3182], ["N", 0.5, 0.8333, 0.3182], ["N", 0.5, 0.3333, 0.3182], ["N", 0.6667, 0.6667, 0.3182], ["N", 0.8333, 1.0, 0.3182], ["N", 0.6667, 0.1667, 0.3182], ["N", 0.8333, 0.5, 0.3182], ["N", 0.0, 0.8333, 0.3182], ["N", 1.0, 0.3333, 0.3182], ["H", 0.3333, 1.0, 0.2992], ["H", 0.1667, 0.1667, 0.2992], ["H", 0.3333, 0.5, 0.2992], ["H", 0.5, 0.8333, 0.2992], ["H", 0.6667, 0.6667, 0.2992], ["H", 0.6667, 0.1667, 0.2992], ["H", 0.8333, 0.5, 0.2992], ["H", 0.0, 0.8333, 0.2992], ["H", 1.0, 0.3333, 0.2992], ["Ga", 0.0032, 0.5077, 0.997], ["Ga", 0.1645, 0.8365, 0.0036], ["Ga", 0.0004, 0.9987, 0.0008], ["Ga", 0.1703, 0.3323, 0.9993], ["Ga", 0.3312, 0.662, 0.9986], ["Ga", 0.337, 0.168, 0.0001], ["Ga", 0.5019, 0.4981, 0.0006], ["Ga", 0.6663, 0.8321, 0.9993], ["Ga", 0.5004, 0.0017, 0.0009], ["Ga", 0.6667, 0.3293, 0.9987], ["Ga", 0.832, 0.6677, 0.0009], ["Ga", 0.8326, 0.1655, 0.9998], ["N", 0.1681, 0.668, 0.0116], ["N", 0.3361, 0.0025, 0.0135], ["N", 0.1682, 0.1658, 0.0117], ["N", 0.3349, 0.4988, 0.0116], ["N", 0.4979, 0.8307, 0.0106], ["N", 0.5043, 0.333, 0.0123], ["N", 0.6641, 0.666, 0.0124], ["N", 0.8324, 0.0005, 0.012], ["N", 0.6685, 0.1674, 0.0124], ["N", 0.8337, 0.4984, 0.0104], ["N", 0.996, 0.8325, 0.0139], ["N", 0.0026, 0.3373, 0.0095], ["Ga", 0.1668, 0.666, 0.0482], ["Ga", 0.3344, 0.0013, 0.0492], ["Ga", 0.1671, 0.1665, 0.0483], ["Ga", 0.3338, 0.5, 0.0482], ["Ga", 0.4996, 0.8326, 0.0478], ["Ga", 0.501, 0.3332, 0.0484], ["Ga", 0.6662, 0.6668, 0.0485], ["Ga", 0.8328, 1.0, 0.0483], ["Ga", 0.6669, 0.1673, 0.0485], ["Ga", 0.8334, 0.4993, 0.0477], ["Ga", 0.9988, 0.8334, 0.0494], ["Ga", 0.0005, 0.3343, 0.0474], ["N", 0.0, 0.5, 0.0605], ["N", 0.1667, 0.8333, 0.0605], ["N", 0.0, 0.0, 0.0605], ["N", 0.1667, 0.3333, 0.0605], ["N", 0.3333, 0.6667, 0.0605], ["N", 0.3333, 0.1667, 0.0605], ["N", 0.5, 0.5, 0.0605], ["N", 0.6667, 0.8333, 0.0605], ["N", 0.5, 0.0, 0.0605], ["N", 0.6667, 0.3333, 0.0605], ["N", 0.8333, 0.6667, 0.0605], ["N", 0.8333, 0.1667, 0.0605], ["Ga", 0.0, 0.5, 0.0971], ["Ga", 0.1667, 0.8333, 0.0971], ["Ga", 0.0, 0.0, 0.0971], ["Ga", 0.1667, 0.3333, 0.0971], ["Ga", 0.3333, 0.6667, 0.0971], ["Ga", 0.3333, 0.1667, 0.0971], ["Ga", 0.5, 0.5, 0.0971], ["Ga", 0.6667, 0.8333, 0.0971], ["Ga", 0.5, 0.0, 0.0971], ["Ga", 0.6667, 0.3333, 0.0971], ["Ga", 0.8333, 0.6667, 0.0971], ["Ga", 0.8333, 0.1667, 0.0971], ["N", 0.1667, 0.6667, 0.109], ["N", 0.3333, 1.0, 0.109], ["N", 0.1667, 0.1667, 0.109], ["N", 0.3333, 0.5, 0.109], ["N", 0.5, 0.8333, 0.109], ["N", 0.5, 0.3333, 0.109], ["N", 0.6667, 0.6667, 0.109], ["N", 0.8333, 1.0, 0.109], ["N", 0.6667, 0.1667, 0.109], ["N", 0.8333, 0.5, 0.109], ["N", 0.0, 0.8333, 0.109], ["N", 1.0, 0.3333, 0.109], ["Ga", 0.1667, 0.6667, 0.1456], ["Ga", 0.3333, 1.0, 0.1456], ["Ga", 0.1667, 0.1667, 0.1456], ["Ga", 0.3333, 0.5, 0.1456], ["Ga", 0.5, 0.8333, 0.1456], ["Ga", 0.5, 0.3333, 0.1456], ["Ga", 0.6667, 0.6667, 0.1456], ["Ga", 0.8333, 1.0, 0.1456], ["Ga", 0.6667, 0.1667, 0.1456], ["Ga", 0.8333, 0.5, 0.1456], ["Ga", 0.0, 0.8333, 0.1456], ["Ga", 1.0, 0.3333, 0.1456], ["N", 0.0, 0.5, 0.1576], ["N", 0.1667, 0.8333, 0.1576], ["N", 0.0, 0.0, 0.1576], ["N", 0.1667, 0.3333, 0.1576], ["N", 0.3333, 0.6667, 0.1576], ["N", 0.3333, 0.1667, 0.1576], ["N", 0.5, 0.5, 0.1576], ["N", 0.6667, 0.8333, 0.1576], ["N", 0.5, 0.0, 0.1576], ["N", 0.6667, 0.3333, 0.1576], ["N", 0.8333, 0.6667, 0.1576], ["N", 0.8333, 0.1667, 0.1576], ["Ga", 0.0, 0.5, 0.1941], ["Ga", 0.1667, 0.8333, 0.1941], ["Ga", 0.0, 0.0, 0.1941], ["Ga", 0.1667, 0.3333, 0.1941], ["Ga", 0.3333, 0.6667, 0.1941], ["Ga", 0.3333, 0.1667, 0.1941], ["Ga", 0.5, 0.5, 0.1941], ["Ga", 0.6667, 0.8333, 0.1941], ["Ga", 0.5, 0.0, 0.1941], ["Ga", 0.6667, 0.3333, 0.1941], ["Ga", 0.8333, 0.6667, 0.1941], ["Ga", 0.8333, 0.1667, 0.1941], ["N", 0.1667, 0.6667, 0.2061], ["N", 0.3333, 1.0, 0.2061], ["N", 0.1667, 0.1667, 0.2061], ["N", 0.3333, 0.5, 0.2061], ["N", 0.5, 0.8333, 0.2061], ["N", 0.5, 0.3333, 0.2061], ["N", 0.6667, 0.6667, 0.2061], ["N", 0.8333, 1.0, 0.2061], ["N", 0.6667, 0.1667, 0.2061], ["N", 0.8333, 0.5, 0.2061], ["N", 0.0, 0.8333, 0.2061], ["N", 1.0, 0.3333, 0.2061], ["H", 0.3333, 1.0, 0.2252], ["H", 0.1667, 0.1667, 0.2252], ["H", 0.3333, 0.5, 0.2252], ["H", 0.5, 0.8333, 0.2252], ["H", 0.6667, 0.6667, 0.2252], ["H", 0.6667, 0.1667, 0.2252], ["H", 0.8333, 0.5, 0.2252], ["H", 0.0, 0.8333, 0.2252], ["H", 1.0, 0.3333, 0.2252], ["O", 0.8351, 0.9639, 0.6811], ["O", 0.6772, 0.3506, 0.5587], ["O", 0.6464, 0.0415, 0.6591], ["Nb", 0.9772, 0.053, 0.8921], ["O", 0.5089, 0.1637, 0.9238], ["O", 0.4576, 0.6384, 0.8133], ["O", 0.6564, 0.9213, 0.7736], ["O", 0.8227, 0.9519, 0.9167], ["Nb", 0.6692, 0.1422, 0.9422], ["O", 0.4142, 0.7273, 0.7657], ["Nb", 0.325, 0.2067, 0.8452], ["O", 0.0277, 0.5564, 0.9628], ["Nb", 0.8554, 0.5955, 0.9079], ["O", 0.1627, 0.8932, 0.9715], ["Nb", 0.3459, 0.3167, 0.5757], ["O", 0.4943, 0.0239, 0.9669], ["Nb", 0.2126, 0.331, 0.9316], ["O", 0.0314, 0.2415, 0.8818], ["O", 0.5658, 0.7503, 0.8985], ["Nb", 0.6622, 0.8971, 0.6757], ["O", 0.5038, 0.9444, 0.6058], ["O", 0.4792, 0.1937, 0.6371], ["O", 0.6663, 0.4829, 0.9229], ["O", 0.994, 0.4905, 0.5611], ["O", 0.0001, 0.9727, 0.5581], ["O", 0.6586, 0.3068, 0.9628], ["Nb", 0.0393, 0.6407, 0.5871], ["O", 0.7369, 0.2245, 0.6054], ["O", 0.5787, 0.8552, 0.7088], ["O", 0.0216, 0.0855, 0.7782], ["O", 0.8882, 0.7657, 0.9213], ["O", 0.5289, 0.3741, 0.598], ["Si", 0.556, 0.653, 0.6257], ["Nb", 0.1749, 0.7155, 0.8771], ["Nb", 0.5061, 0.0323, 0.6366], ["O", 0.0004, 0.7923, 0.5964], ["O", 0.2447, 0.1774, 0.8775], ["O", 0.2869, 0.8106, 0.9399], ["Nb", 0.939, 0.3474, 0.887], ["O", 0.3309, 0.6937, 0.5595], ["O", 0.0695, 0.5148, 0.8716], ["O", 0.3033, 0.9411, 0.8814], ["O", 0.804, 0.0123, 0.8718], ["O", 0.292, 0.6143, 0.9649], ["Nb", 0.8029, 0.3105, 0.5776], ["Nb", 0.418, 0.9734, 0.8472], ["O", 0.1842, 0.2032, 0.8255], ["Nb", 0.657, 0.9476, 0.8997], ["O", 0.262, 0.2484, 0.6067], ["Nb", 0.508, 0.5773, 0.8415], ["O", 0.8301, 0.1887, 0.5579], ["O", 0.2187, 0.3459, 0.5582], ["Nb", 0.6777, 0.5258, 0.5846], ["Nb", 0.0046, 0.0784, 0.8099], ["O", 0.5709, 0.9537, 0.9293], ["O", 0.8682, 0.4271, 0.9108], ["Nb", 0.3653, 0.1249, 0.8975], ["O", 0.1046, 0.7937, 0.5568], ["Nb", 0.5285, 0.3543, 0.944], ["O", 0.2723, 0.2385, 0.6618], ["O", 0.5125, 0.4691, 0.9666], ["O", 0.8374, 0.506, 0.5956], ["O", 0.0716, 0.7527, 0.8544], ["Nb", 0.7346, 0.0788, 0.8425], ["Nb", 0.5044, 0.8174, 0.7972], ["O", 0.8324, 0.6879, 0.5581], ["O", 0.4704, 0.3926, 0.8368], ["O", 0.48, 0.6914, 0.604], ["O", 0.6454, 0.9063, 0.8254], ["O", 0.6763, 0.8241, 0.9649], ["O", 0.3763, 0.5072, 0.9192], ["O", 0.8343, 0.6961, 0.9676], ["O", 0.7958, 0.1538, 0.9656], ["O", 0.3711, 0.2831, 0.9207], ["Nb", 0.8376, 0.8427, 0.9497], ["O", 0.6312, 0.687, 0.7443], ["O", 0.3957, 0.5552, 0.8695], ["O", 0.3394, 0.174, 0.558], ["O", 0.9978, 0.9328, 0.8736], ["O", 0.9764, 0.9909, 0.9666], ["O", 0.2264, 0.0022, 0.9214], ["O", 0.7725, 0.1653, 0.9122], ["O", 0.3652, 0.1754, 0.9659], ["O", 0.1962, 0.3224, 0.9653], ["O", 0.5922, 0.1118, 0.8318], ["O", 0.4696, 0.1793, 0.8669], ["O", 0.4061, 0.8925, 0.8102], ["O", 0.8521, 0.6093, 0.8213], ["Nb", 0.5752, 0.8048, 0.744], ["Nb", 0.3096, 0.9836, 0.9505], ["O", 0.501, 0.9794, 0.5581], ["O", 0.8118, 0.2643, 0.8624], ["O", 0.2954, 0.6715, 0.9022], ["O", 0.0928, 0.1495, 0.9218], ["O", 0.6371, 0.8271, 0.5598], ["Nb", 0.3805, 0.2942, 0.6367], ["Nb", 0.1752, 0.6143, 0.94], ["Nb", 0.4897, 0.8272, 0.5777], ["O", 0.5681, 0.9868, 0.8726], ["O", 0.332, 0.777, 0.8539], ["O", 0.07, 0.6809, 0.9089], ["O", 0.3008, 0.0388, 0.8323], ["O", 0.9419, 0.8962, 0.8218], ["O", 0.4686, 0.4962, 0.637], ["Nb", 0.8938, 0.7348, 0.8431], ["O", 0.6133, 0.76, 0.6489], ["O", 0.6882, 0.6933, 0.8481], ["O", 0.3579, 0.906, 0.6505], ["O", 0.8235, 0.6073, 0.8757], ["Si", 0.9827, 0.8301, 0.568], ["O", 0.1072, 0.4217, 0.9238], ["Si", 0.4068, 0.6196, 0.8978], ["O", 0.5192, 0.4919, 0.5593], ["O", 0.684, 0.6495, 0.6083], ["O", 0.1485, 0.634, 0.6084], ["O", 0.8908, 0.1543, 0.821]]}, "definitions": "The barrier for holes is the channel's valence edge less the insulator's, and that for electrons is the insulator's conduction edge less the channel's. By our own rule, the glass's valence edge passes over one filled level for every 20 anions, which in oxides usually puts it 0.2 to 0.7 eV under the highest, and with nitrogen can put it further. Its conduction edge passes over up to as many empty levels that are spread over fewer than ten atoms.", "run_times": ["r²SCAN and HSE06 on the channel's crystal (4 atoms): 11 s on 16 vCPUs (Intel Xeon).", "melt, quench and vibrations of the glass with PET-MAD, 6 runs (100 atoms): 766 to 1,734 s each on 4 vCPUs (AMD EPYC, Intel Xeon).", "r²SCAN relaxation of the glass in the DFT code, 6 runs (100 atoms): 225 to 1,044 s each on 16 vCPUs (AMD EPYC, Intel Xeon).", "levels of the glass in the DFT code, once with HSE06 and twice with dielectric-dependent PBE0, 6 runs (100 atoms): 267 to 774 s each on 16 vCPUs (AMD EPYC, Intel Xeon).", "melt and quench of the insulator on the channel with PET-MAD, 10 runs (284 atoms): 726 to 4,429 s each on 16 vCPUs (AMD EPYC, Intel Xeon).", "r²SCAN relaxation of the stack in the DFT code, 10 runs (374 atoms): 495 to 721 s each on 16 vCPUs (AMD EPYC)."]}